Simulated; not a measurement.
{"formula": "Zr3NiPtAuZn3", "space_group": "P-6", "property": "optical response and colour of a metal", "method": {"name": "r²SCAN", "program": "dft", "known_error": "In our tests on 21 metals, its reflectance near 633 nm missed the measured one by 4 percentage points in the median, but by 19 to 28 in copper, TiN and AuAl₂, and in an earlier test by 38 in VN."}, "notes": ["The spectrum is that of independent particles, without local fields or spin–orbit coupling. The free electrons' damping isn't calculated, but taken as 0.1 eV. The transitions between bands are smeared by 0.1 eV, and their lifetimes, which would smooth peaks and dips, are left out.", "A reflectance is a flat surface's at normal incidence, and the colour is that of its mirror reflection in daylight. They and ε are means over polarisations. The film is free-standing and has that mean ε, and the sunlight is AM1.5G. The sphere is far smaller than the wavelength, and a value for a range is a mean over photon energy.", "The lowest plasmon is taken as the first energy at which ε₁ rises through zero with an ε₂ under 2, or under 5 if that zero is sharp. The strongest peak of energy loss can lie far higher. Over 8 eV ε₁ often grazes zero, so the plasmon can be many eV wide, and another zero could have counted. Its energy hasn't been tested against measurement."], "structure": {"cell": {"a": 7.137, "c": 3.463}, "sites": [["Zr", "3j", 0.0688, 0.3233, 0], ["Ni", "1b", 0, 0, 0.5], ["Pt", "1d", "1/3", "2/3", 0.5], ["Au", "1e", "2/3", "1/3", 0], ["Zn", "3k", 0.3877, 0.3244, 0.5]], "relaxed_in": "r²SCAN", "starting_structure": "a calculated one from the Open Quantum Materials Database"}, "values": {"unscreened_plasma_energy_of_free_electrons_eV": 3.31, "least_unscreened_plasma_energy_over_polarisations_eV": 2.26, "polarisation_of_plasmon_and_onset": "along c", "lowest_plasmon_eV": 13.69, "interband_onset_eV": null, "reflectance_percent": {"450 nm": 55, "550 nm": 58, "633 nm": 60, "650 nm": 59}, "permittivity_at_633_nm": {"ε1": 2.5, "ε2": 32}, "interband_ε2": {"0.5 eV": 83, "0.75 eV": 29, "1 eV": 25, "1.25 eV": 20, "1.5 eV": 24, "2 eV": 30, "3 eV": 14, "5 eV": 9.3}, "colour_CIELAB": {"L*": 81, "a*": -1, "b*": 3, "C*": 3}, "sunlight_absorbed_by_an_opaque_piece_percent": 42, "daylight_through_a_10_nm_film_percent": 17, "width_of_hyperbolic_range_eV": 0.0, "absorption_of_a_small_sphere_in_water_um2_per_um3": {"400 to 700 nm": 14, "700 to 1350 nm": 4.8}, "mean_interband_ε2_from_800_to_2500_nm": 31}, "ground_state": {"method": "r²SCAN", "program": "dft", "energy_above_hull_meV_per_atom": 0, "magnetic_order": "none"}, "notes_on_the_results": {"notes": ["The free electrons' plasma energy is 3.31 eV (2.3 across c and 4.8 along c). The plasmon is given for light polarised along c, where the crystal conducts best. That polarisation's ε₁ first rises through zero at 1.33 eV, but with an ε₂ of 19 that is too damped to count as a plasmon. The lowest zero that is sharp, or has little loss, is the plasmon at 13.69 eV.", "Up to 8 eV, the mean ε₂ of the transitions between bands has a local peak of 32 at 1.9 eV. For light polarised along c, the ε₂ of the transitions between bands is already over 1 at 0.3 eV, the lowest energy that is looked at, so no onset is given. A clear window, in which it stays under 1 just above the plasmon, is looked for only where the plasmon lies under 5 eV.", "At 633 nm, depending on the polarisation, it reflects 60% across c and 58% along c, a contrast of 3 points by the unrounded values.", "The absorption of a small sphere of it in water has no strong, clear peak between 0.5 and 5 eV, but rises to 52 μm² per μm³ by 5 eV. The sphere's plasmon needs ε₁ near −3.5 and a small ε₂.", "From 2.82 eV to 3.31 eV, ε₁ is negative for one polarisation and positive for another, and that is the widest of several such stretches. But to count as hyperbolic it has to be larger in size than ε₂ in both, and no such range is 0.05 eV wide. Within that stretch it comes nearest at 3.00 eV, where ε is −3.6 + 13i across c and 3.2 + 15i along c."]}, "run_times": {"this_property": ["r²SCAN single point with independent-particle optics (9 atoms, 468 k-points, 137 bands, k·p interpolation between the k-points): 1.7 min on 4 vCPUs (AMD EPYC)."]}}